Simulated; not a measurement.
{"formula": "Ta6CrRh", "space_group": "I4/mmm", "property": "optical response and colour of a metal", "method": {"name": "r²SCAN", "program": "dft", "known_error": "In our tests on 21 metals, its reflectance near 633 nm missed the measured one by 4 percentage points in the median, but by 19 to 28 in copper, TiN and AuAl₂, and in an earlier test by 38 in VN."}, "notes": ["The spectrum is that of independent particles, without local fields or spin–orbit coupling. The free electrons' damping isn't calculated, but taken as 0.1 eV. The transitions between bands are smeared by 0.1 eV, and their lifetimes, which would smooth peaks and dips, are left out.", "A reflectance is a flat surface's at normal incidence, and the colour is that of its mirror reflection in daylight. They and ε are means over polarisations. The film is free-standing and has that mean ε, and the sunlight is AM1.5G. The sphere is far smaller than the wavelength, and a value for a range is a mean over photon energy.", "The lowest plasmon is taken as the first energy at which ε₁ rises through zero with an ε₂ under 2, or under 5 if that zero is sharp. The strongest peak of energy loss can lie far higher. Over 8 eV ε₁ often grazes zero, so the plasmon can be many eV wide, and another zero could have counted. Its energy hasn't been tested against measurement.", "The remaining notes are on the crystal's structure and ground state.", "r²SCAN puts the magnetic metals Cr, Fe and Co too low in energy beside many of their compounds, so one that has been made can seem unstable, most of all where that element is among its competing phases."], "structure": {"cell": {"a": 4.51, "c": 13.091}, "sites": [["Ta", "4e", 0, 0, 0.2476], ["Ta", "8g", 0, 0.5, 0.1193], ["Cr", "2a", 0, 0, 0], ["Rh", "2b", 0, 0, 0.5]], "relaxed_in": "r²SCAN", "starting_structure": "a calculated one from the Alexandria database"}, "values": {"unscreened_plasma_energy_of_free_electrons_eV": 5.18, "least_unscreened_plasma_energy_over_polarisations_eV": 3.87, "polarisation_of_plasmon_and_onset": "across c", "lowest_plasmon_eV": 21.55, "interband_onset_eV": null, "reflectance_percent": {"450 nm": 54, "550 nm": 58, "633 nm": 63, "650 nm": 63}, "permittivity_at_633_nm": {"ε1": -6.7, "ε2": 25}, "interband_ε2": {"0.5 eV": 85, "0.75 eV": 54, "1 eV": 51, "1.25 eV": 44, "1.5 eV": 34, "2 eV": 23, "3 eV": 17, "5 eV": 12}, "plasmonic_quality_−ε1/ε2_at_633_nm": 0.27, "colour_CIELAB": {"L*": 81, "a*": 2, "b*": 4, "C*": 4}, "sunlight_absorbed_by_an_opaque_piece_percent": 35, "daylight_through_a_10_nm_film_percent": 20, "width_of_hyperbolic_range_eV": 0.0, "absorption_of_a_small_sphere_in_water_um2_per_um3": {"400 to 700 nm": 13, "700 to 1350 nm": 3.7}, "mean_interband_ε2_from_800_to_2500_nm": 51}, "ground_state": {"method": "r²SCAN", "program": "dft", "energy_above_hull_meV_per_atom": 59, "magnetic_order": "none"}, "notes_on_the_results": {"notes": ["The free electrons' plasma energy is 5.18 eV (5.7 across c and 3.9 along c). The plasmon is given for light polarised across c, where the crystal conducts best. With the transitions between bands, the lowest plasmon lies at 21.55 eV, where that polarisation's ε₁ rises through zero and ε₂, with the free electrons' part, is 0.53.", "For light polarised across c, the ε₂ of the transitions between bands is already over 1 at 0.3 eV, the lowest energy that is looked at, so no onset is given. A clear window, in which it stays under 1 just above the plasmon, is looked for only where the plasmon lies under 5 eV.", "At 633 nm, depending on the polarisation, it reflects 64% across c and 60% along c, a contrast of 4 points.", "The absorption of a small sphere of it in water has no strong, clear peak between 0.5 and 5 eV, but rises to 41 μm² per μm³ by 5 eV. The sphere's plasmon needs ε₁ near −3.5 and a small ε₂.", "From 2.65 eV to 3.38 eV, ε₁ is negative for one polarisation and positive for another, and that is the widest of several such stretches. But to count as hyperbolic it has to be larger in size than ε₂ in both, and no such range is 0.05 eV wide. Within that stretch it comes nearest at 3.10 eV, where ε is −2.0 + 17i across c and 2.1 + 18i along c."]}, "run_times": {"this_property": ["r²SCAN single point with independent-particle optics (8 atoms, 512 k-points, 137 bands, k·p interpolation between the k-points): 66 s on 4 vCPUs (AMD EPYC)."]}}